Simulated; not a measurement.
{"formula": "K2CaCeSe4", "space_group": "P2/m", "property": "relaxed structure and formation energy", "method": {"name": "r²SCAN+rVV10", "program": "dft", "known_error": "On compounds with a large volume per atom in our tests, it missed measured formation enthalpies by 0.06 eV per atom and volumes by 1.7% on average. Its competing phases and elements may have used any of our builds. Put on one zero, their energies agreed within 0.13 meV per atom in nine of ten, but about one magnetic run in fifty ended in another state."}, "notes": ["A learned potential took the relaxation's first steps, and DFT finished it. No distortion of lower symmetry was looked for, except any that an order of spins or orbitals brings, so the crystal may be unstable against one.", "The hull is built from a list of measured and predicted phases of these elements, in the same method. Most of those were relaxed by a learned potential and then loosely by DFT, which in a few left the potential's cell as it was.", "A label such as K1 counts that element's sites, in the structure's order.", "The formation energy is relative to bcc K, fcc Ca, fcc Ce and trigonal Se.", "Our list of phases has no other structure of this formula, so none was compared.", "r²SCAN leaves the 4f electron of trivalent Ce at the Fermi level, which can make an insulator a metal. A partly filled 4f shell has several states in r²SCAN, and a calculation can end in one that is up to 0.1 eV per atom above the lowest."], "caution": "Some of these results are doubtful; see the notes after them.", "structure": {"cell": {"a": 7.332, "b": 4.297, "c": 7.902, "beta": 108.08}, "sites": [["K", "1a", 0, 0, 0], ["K", "1e", 0.5, 0.5, 0], ["Ca", "1f", 0, 0.5, 0.5], ["Ce", "1g", 0.5, 0, 0.5], ["Se", "2m", 0.249, 0, 0.7081], ["Se", "2n", 0.2724, 0.5, 0.2915]], "relaxed_in": "r²SCAN+rVV10", "before_relaxation": {"source": "a calculated one from the Alexandria database", "space_group": "P2/m", "cell": {"a": 7.42, "b": 4.348, "c": 8.022, "beta": 108.12}, "sites": [["K", "1a", 0, 0, 0], ["K", "1e", 0.5, 0.5, 0], ["Ca", "1f", 0, 0.5, 0.5], ["Ce", "1g", 0.5, 0, 0.5], ["Se", "2m", 0.2485, 0, 0.705], ["Se", "2n", 0.2748, 0.5, 0.2947]]}}, "values": {"formation_energy_eV_per_atom": -1.888, "energy_above_hull_meV_per_atom": 6, "cohesive_energy_eV_per_atom": 4.29, "band_gap_eV": 0.99, "gap_is_direct": true, "least_direct_gap_eV": 0.99, "density_g_per_cm3": 4.03, "volume_Å3_per_atom": 29.59, "magnetic_order": "none", "dimensions_of_bonding": 3, "is_polar": false, "nearest_neighbours_Å": {"Ce–Se": 2.82, "Ca–Se": 2.96, "K–Se": 3.24}, "neighbours": {"K1": "6 Se (4 at 3.32 and 2 at 3.36 Å) [KSe₆ octahedron, angles 81 to 99°]", "K2": "6 Se (2 at 3.24 and 4 at 3.27 Å) [KSe₆ octahedron, angles 78 to 102°]", "Ca": "6 Se at 2.96 Å [CaSe₆ octahedron, angles 84 to 96°]", "Ce": "6 Se (2 at 2.82 and 4 at 2.90 Å) [CeSe₆ octahedron, angles 84 to 96°]", "Se1": "1 Ce at 2.82 Å, 2 Ca at 2.96 Å and 3 K (2 at 3.27 and 1 at 3.36 Å)", "Se2": "2 Ce at 2.90 Å, 1 Ca at 2.96 Å and 3 K (1 at 3.24 and 2 at 3.32 Å)"}, "lowest_mixture_of_other_formulas": [{"formula": "K3CaCe2Se6", "space_group": "C2/m", "share_of_atoms": 0.75, "formation_energy_eV_per_atom": -1.95, "structure_is_from": "Alexandria"}, {"formula": "CaSe", "space_group": "Fm-3m", "share_of_atoms": 0.125, "formation_energy_eV_per_atom": -2.337, "structure_is_from": "the Materials Project"}, {"formula": "K2Se2", "space_group": "P-62m", "share_of_atoms": 0.125, "formation_energy_eV_per_atom": -1.11, "structure_is_from": "the Materials Project"}], "energy_above_that_mixture_meV_per_atom": 6}, "notes_on_the_results": {"notes": ["Through its 6 Se, Ca shares edges with 2 Ca and 4 Ce. Through its 6 Se, Ce shares edges with 4 Ca and 2 Ce. That count leaves out K.", "No moments survive from a start with parallel spins.", "The band gap is direct, at the zone-boundary point k = (0.5, 0, −0.5). The conduction bands are as low at the zone-boundary point k = (0.5, 0.5, 0), to within 0.01 eV. Here k is in the reciprocal axes of the conventional cell.", "At its size, the gap in r²SCAN+rVV10 is typically 20 to 40% too narrow, by our tests, and can be under half the real one.", "Its Ce comes out tetravalent, with no moment, which is doubtful in a compound without N, O, F or Cl: in our tests Ce was trivalent in all 30 such compounds that had a gap and a measured structure, though most of their formulas ask for that. So the real crystal, if it exists, may have moments on Ce, and then a narrower gap or none, whatever the method's usual error."]}, "run_times": {"relaxation_and_ground_state": ["The learned potential PET-MAD, first guess at the structure, which DFT may not use (8 atoms): 13 s on 4 vCPUs (AMD EPYC).", "r²SCAN+rVV10 single point, 2 runs (8 atoms): 9 s (36 k-points, spin-polarised) and 12 s (168 k-points) on 4 vCPUs (AMD EPYC).", "r²SCAN+rVV10 relaxation (8 atoms, 80 k-points, 6 steps): 11 s on 16 vCPUs (AMD EPYC).", "r²SCAN+rVV10 single point with band energies (8 atoms, 100 k-points, bands at 145 k-points): 8 s on 16 vCPUs (AMD EPYC).", "r²SCAN+rVV10 single point with band energies (8 atoms, 100 k-points, bands at 35 k-points): 12 s on 4 vCPUs (AMD EPYC).", "Together these used 8.1 vCPU-minutes."]}}